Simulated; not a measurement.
{"formula": "MnB", "space_group": "Pnma", "property": "formation and cohesive energy", "units": {"formation energy": "eV per atom", "cohesive energy": "eV per atom"}, "notes": ["The measured volume is a single paper's, mostly at room temperature, and other papers' can differ from it by 1 or 2%.", "These energies are for 0 K, without zero-point motion, and without spin–orbit coupling unless their method names it.", "The starting structure is a measured one from the Crystallography Open Database, with 8 atoms in the primitive cell.", "Each ground state has the lowest of a few collinear magnetic orders, which needn't be the real crystal's.", "A method without structure_from relaxed the crystal itself. Its time sums all of its runs on this crystal, with any search of magnetic orders. A method with structure_from starts from that ground state, whose runs its time leaves out, and so does one with relaxed_again_from, which then relaxes the crystal by its own method. Runs on elements and free atoms, which many crystals share, are mostly left out too. Machines differ, so like runs' times can differ severalfold. K-points are counted before symmetry."], "calculated": {"learned potentials": [{"method": "MACE-MPA-0 (a learned potential that was trained on PBE), at its own relaxed structure and not DFT's", "program": "UPET 0.3.1; MACE 0.3.16; ASE 3.30", "values": {"formation energy": -0.509}, "vCPU_hours": 0.59, "longest_run": "The learned potentials MACE-MPA-0, PET-MAD, PET-OMat and PET-OMATPES, relaxation in each (28 atoms): 45 s on 4 vCPUs (Intel Xeon)", "time_is_shared_with": ["PET-OMATPES", "PET-OMat"]}, {"method": "PET-OMat (a learned potential that was trained on PBE), at its own relaxed structure and not DFT's", "program": "UPET 0.3.1; MACE 0.3.16; ASE 3.30", "values": {"formation energy": -0.491}, "vCPU_hours": 0.59, "longest_run": "The learned potentials MACE-MPA-0, PET-MAD, PET-OMat and PET-OMATPES, relaxation in each (28 atoms): 45 s on 4 vCPUs (Intel Xeon)", "time_is_shared_with": ["PET-OMATPES", "MACE-MPA-0"]}, {"method": "PET-OMATPES (a learned potential that was trained on r²SCAN), at its own relaxed structure and not DFT's", "program": "UPET 0.3.1; MACE 0.3.16; ASE 3.30", "notes": ["In our tests against r²SCAN, PET-OMATPES's formation energies were typically 0.05 eV too low for each Mn (with a scatter of 0.07)."], "values": {"formation energy": -0.521}, "vCPU_hours": 0.59, "longest_run": "The learned potentials MACE-MPA-0, PET-MAD, PET-OMat and PET-OMATPES, relaxation in each (28 atoms): 45 s on 4 vCPUs (Intel Xeon)", "time_is_shared_with": ["PET-OMat", "MACE-MPA-0"]}], "the local density approximation": [{"method": "LDA", "program": "our DFT code", "notes": ["Its PAW files were made for PBE, and in tests two programs' LDA formation energies typically differed by 0.01 eV per atom, and by 0.02 in oxides."], "values": {"formation energy": -0.475}, "volume_above_measured_percent": -9.1, "magnetic_order": "ferromagnetic", "vCPU_hours": 1.0, "longest_run": "Our DFT code, LDA single point (16 atoms, 720 k-points, spin-polarised): 37 s on 16 vCPUs (AMD EPYC)"}], "GGAs": [{"method": "AM05", "program": "VASP 6.6.1", "values": {"formation energy": -0.568}, "volume_above_measured_percent": -6.5, "magnetic_order": "ferromagnetic", "notes_on_the_results": {"notes": ["Its formation energy is from fcc Mn (space group Fm-3m, not its usual form) and α-rhombohedral B (space group R-3m)."]}}, {"method": "BLYP", "program": "our DFT code", "values": {"formation energy": -0.359}, "volume_above_measured_percent": 0.7, "magnetic_order": "ferromagnetic", "vCPU_hours": 0.69, "longest_run": "Our DFT code, BLYP relaxation (16 atoms, 280 k-points, spin-polarised, 7 steps): 30 s on 16 vCPUs (AMD EPYC)"}, {"method": "PBE", "program": "VASP 6.6.1", "values": {"formation energy": -0.486}, "volume_above_measured_percent": -2.9, "magnetic_order": "ferromagnetic"}, {"method": "PBE", "program": "our DFT code", "values": {"formation energy": -0.489}, "volume_above_measured_percent": -3.0, "magnetic_order": "ferromagnetic", "vCPU_hours": 0.63, "longest_run": "Our DFT code, PBE single point with band energies (8 atoms, 1,296 k-points, bands at 510 k-points, spin-polarised): 20 s on 16 vCPUs (AMD EPYC)"}, {"method": "PBEsol", "program": "our DFT code", "values": {"formation energy": -0.512}, "volume_above_measured_percent": -6.0, "magnetic_order": "ferromagnetic", "vCPU_hours": 0.72, "longest_run": "Our DFT code, PBEsol single point (32 atoms, 360 k-points, spin-polarised): 17 s on 16 vCPUs (AMD EPYC)"}, {"method": "PBEsol", "program": "VASP 6.6.1", "values": {"formation energy": -0.508}, "volume_above_measured_percent": -5.9, "magnetic_order": "ferromagnetic"}, {"method": "revPBE", "program": "our DFT code", "values": {"formation energy": -0.494}, "volume_above_measured_percent": -1.3, "magnetic_order": "ferromagnetic", "vCPU_hours": 0.67, "longest_run": "Our DFT code, revPBE single point (16 atoms, 648 k-points, spin-polarised): 30 s on 16 vCPUs (Intel Xeon)"}, {"method": "RPBE", "program": "our DFT code", "values": {"formation energy": -0.495}, "volume_above_measured_percent": -0.7, "magnetic_order": "ferromagnetic", "vCPU_hours": 0.75, "longest_run": "Our DFT code, RPBE single point (16 atoms, 240 k-points, spin-polarised, light settings): 34 s on 16 vCPUs (Intel Xeon)"}], "GGAs with dispersion forces": [{"method": "BEEF-vdW", "program": "VASP 6.6.1", "values": {"formation energy": -0.51}, "volume_above_measured_percent": -2.0, "magnetic_order": "ferromagnetic"}, {"method": "optB86b-vdW", "program": "VASP 6.6.1", "values": {"formation energy": -0.509}, "volume_above_measured_percent": -3.8, "magnetic_order": "ferromagnetic"}, {"method": "optB88-vdW", "program": "VASP 6.6.1", "values": {"formation energy": -0.458}, "volume_above_measured_percent": -2.6, "magnetic_order": "ferromagnetic"}, {"method": "PBE+D3", "program": "our DFT code", "values": {"formation energy": -0.552}, "volume_above_measured_percent": -5.3, "magnetic_order": "ferromagnetic", "vCPU_hours": 0.96, "longest_run": "Our DFT code, PBE+D3 relaxation (32 atoms, 160 k-points, spin-polarised, 6 steps): 66 s on 16 vCPUs (Intel Xeon)"}, {"method": "rev-vdW-DF2", "program": "VASP 6.6.1", "values": {"formation energy": -0.503}, "volume_above_measured_percent": -3.9, "magnetic_order": "ferromagnetic"}, {"method": "revPBE+D3", "program": "our DFT code", "values": {"formation energy": -0.582}, "volume_above_measured_percent": -6.0, "magnetic_order": "ferromagnetic", "vCPU_hours": 0.84, "longest_run": "Our DFT code, revPBE+D3 single point (32 atoms, 360 k-points, spin-polarised): 30 s on 16 vCPUs (AMD EPYC)"}, {"method": "rVV10", "program": "VASP 6.6.1", "values": {"formation energy": -0.446}, "volume_above_measured_percent": -2.6, "magnetic_order": "ferromagnetic"}, {"method": "vdW-DF-cx", "program": "VASP 6.6.1", "values": {"formation energy": -0.534}, "volume_above_measured_percent": -4.6, "magnetic_order": "ferromagnetic", "notes_on_the_results": {"notes": ["Its formation energy is from antiferromagnetic fcc Mn (space group Fm-3m, not its usual form) and α-rhombohedral B (space group R-3m)."]}}, {"method": "vdW-DF2", "program": "VASP 6.6.1", "values": {"formation energy": -0.329}, "volume_above_measured_percent": 1.6, "magnetic_order": "ferromagnetic"}, {"method": "vdW-DF3-opt2", "program": "VASP 6.6.1", "values": {"formation energy": -0.505}, "volume_above_measured_percent": -4.3, "magnetic_order": "ferromagnetic", "notes_on_the_results": {"notes": ["Its formation energy is from antiferromagnetic fcc Mn (space group Fm-3m, not its usual form) and α-rhombohedral B (space group R-3m)."]}}, {"method": "BEEF-vdW, with its ensemble's spread", "program": "VASP 6.6.1", "relaxed_again_from": "r²SCAN", "magnetic_order_of_its_ground_state": "ferromagnetic", "uncertainty_of_the_calculation": {"formation energy": 0.11}, "values": {"formation energy": -0.51}}], "meta-GGAs": [{"method": "LAK", "program": "VASP 6.6.1", "values": {"formation energy": -0.29}, "volume_above_measured_percent": 2.2, "magnetic_order": "ferromagnetic"}, {"method": "MS2", "program": "VASP 6.6.1", "notes": ["In our tests on magnetic metals, MS2's runs in VASP on one structure settled in states up to 0.17 eV per atom apart."], "values": {"formation energy": -0.439}, "volume_above_measured_percent": -4.0, "magnetic_order": "ferromagnetic", "notes_on_the_results": {"notes": ["Its formation energy is from antiferromagnetic distorted δ-Mn (space group I4/mmm, not its usual form) and α-rhombohedral B (space group R-3m)."]}}, {"method": "revTPSS", "program": "VASP 6.6.1", "notes": ["In our tests this functional took one or more elements, which it isn't run on, to energies that seem too low by over 0.1 eV per atom. A compound could do the same."], "values": {"formation energy": -0.578}, "volume_above_measured_percent": -5.0, "magnetic_order": "ferromagnetic"}, {"method": "r²SCAN", "program": "our DFT code", "values": {"formation energy": -0.468, "cohesive energy": 5.18}, "volume_above_measured_percent": -3.1, "magnetic_order": "ferromagnetic", "vCPU_hours": 1.1, "longest_run": "Our DFT code, r²SCAN relaxation (16 atoms, 324 k-points, spin-polarised, 8 steps): 62 s on 16 vCPUs (AMD EPYC)", "notes_on_the_results": {"notes": ["Its formation energy is from antiferromagnetic δ-Mn (space group Im-3m, lower in r²SCAN than its usual form) and α-rhombohedral B (space group R-3m)."]}}, {"method": "r²SCAN", "program": "VASP 6.6.1", "values": {"formation energy": -0.465, "cohesive energy": 5.16}, "volume_above_measured_percent": -2.9, "magnetic_order": "ferromagnetic", "notes_on_the_results": {"notes": ["Its formation energy is from antiferromagnetic δ-Mn (space group Im-3m, lower in r²SCAN than its usual form) and α-rhombohedral B (space group R-3m)."]}}, {"method": "r²SCAN", "program": "ABINIT 10.8.3", "values": {"formation energy": -0.459}, "volume_above_measured_percent": -2.7, "magnetic_order": "ferromagnetic", "notes_on_the_results": {"notes": ["Its formation energy is from antiferromagnetic δ-Mn (space group Im-3m, lower in r²SCAN than its usual form) and α-rhombohedral B (space group R-3m)."]}}, {"method": "r²SCAN+D3", "program": "our DFT code", "values": {"formation energy": -0.505}, "volume_above_measured_percent": -4.1, "magnetic_order": "ferromagnetic", "vCPU_hours": 0.71, "longest_run": "Our DFT code, r²SCAN+D3 single point with band energies (8 atoms, 1,296 k-points, bands at 510 k-points, spin-polarised): 17 s on 16 vCPUs (AMD EPYC)"}, {"method": "r²SCAN+D4", "program": "our DFT code", "values": {"formation energy": -0.514}, "volume_above_measured_percent": -4.0, "magnetic_order": "ferromagnetic", "vCPU_hours": 0.9, "longest_run": "Our DFT code, r²SCAN+D4 single point (8 atoms, 1,296 k-points, spin-polarised): 23 s on 16 vCPUs (AMD EPYC)"}, {"method": "r²SCAN+rVV10", "program": "our DFT code", "values": {"formation energy": -0.497, "cohesive energy": 5.38}, "volume_above_measured_percent": -3.6, "magnetic_order": "ferromagnetic", "vCPU_hours": 0.86, "longest_run": "Our DFT code, r²SCAN+rVV10 single point (16 atoms, 245 k-points, spin-polarised, light settings): 15 s on 16 vCPUs (Intel Xeon)", "notes_on_the_results": {"notes": ["Its formation energy is from antiferromagnetic δ-Mn (space group Im-3m, lower in r²SCAN+rVV10 than its usual form) and α-rhombohedral B (space group R-3m)."]}}, {"method": "SCAN", "program": "VASP 6.6.1", "values": {"formation energy": -0.428}, "volume_above_measured_percent": -3.7, "magnetic_order": "ferromagnetic"}], "hybrid functionals": [{"method": "B3LYP", "program": "our DFT code", "values": {"formation energy": -0.095}, "volume_above_measured_percent": 1.4, "magnetic_order": "ferromagnetic, undecided", "vCPU_hours": 28, "longest_run": "Our DFT code, B3LYP relaxation (16 atoms, 108 k-points, spin-polarised, 11 steps): 50 min on 16 vCPUs (AMD EPYC)"}, {"method": "HSE06", "program": "our DFT code", "values": {"formation energy": -0.106}, "volume_above_measured_percent": 8.6, "magnetic_order": "ferromagnetic", "vCPU_hours": 22, "longest_run": "Our DFT code, HSE06 relaxation (16 atoms, 108 k-points, spin-polarised, 11 steps): 37 min on 16 vCPUs (AMD EPYC)"}, {"method": "HSEsol", "program": "our DFT code", "values": {"formation energy": -0.195}, "volume_above_measured_percent": 3.9, "magnetic_order": "ferromagnetic", "vCPU_hours": 14, "longest_run": "Our DFT code, HSEsol relaxation (16 atoms, 108 k-points, spin-polarised, 7 steps): 17 min on 16 vCPUs (AMD EPYC)"}, {"method": "PBE0", "program": "our DFT code", "values": {"formation energy": -0.109}, "volume_above_measured_percent": 7.2, "magnetic_order": "ferromagnetic", "vCPU_hours": 25, "longest_run": "Our DFT code, PBE0 relaxation (16 atoms, 108 k-points, spin-polarised, 9 steps): 36 min on 16 vCPUs (AMD EPYC)"}, {"method": "r²SCAN0", "program": "our DFT code", "values": {"formation energy": -0.024}, "volume_above_measured_percent": 12.1, "magnetic_order": "ferromagnetic, undecided", "vCPU_hours": 36, "longest_run": "Our DFT code, r²SCAN0 relaxation (16 atoms, 108 k-points, spin-polarised, 12 steps): 45 min on 16 vCPUs (AMD EPYC)"}, {"method": "r²SCANh", "program": "our DFT code", "values": {"formation energy": -0.242}, "volume_above_measured_percent": -2.1, "magnetic_order": "ferromagnetic", "vCPU_hours": 11, "longest_run": "Our DFT code, r²SCANh relaxation (16 atoms, 108 k-points, spin-polarised, 9 steps): 18 min on 16 vCPUs (AMD EPYC)"}], "the RPA": [{"method": "RPA", "program": "VASP 6.6.1", "structure_from": "r²SCAN", "magnetic_order_of_its_ground_state": "ferromagnetic", "qualified_as": {"formation energy": "from α-Mn"}, "uncertainty_of_the_calculation": {"formation energy": 0.05, "cohesive energy": 0.08}, "notes": ["In our two tests on magnetic alloys the RPA was no surer than r²SCAN.", "The RPA's orbitals, r²SCAN's and not PBEsol's, were chosen here partly because they matched measured energies and volumes slightly better, in tests that may have included this crystal."], "values": {"formation energy": -0.44, "cohesive energy": 4.47}}]}, "without_a_value": [{"methods": ["PBE+U in our DFT code"], "why": "Our set-up doesn't run it: PBE+U's Hubbard U and elements' energies were fitted to oxides, and don't hold in an alloy."}, {"methods": ["r²SCAN-L in VASP"], "why": "Our set-up doesn't run it."}, {"methods": ["OFR2 in VASP"], "why": "Our set-up doesn't run it."}, {"methods": ["AFQMC on cohesion, on r²SCAN in our DFT code"], "why": "Our set-up doesn't run it: As it's set up here, AFQMC walks closed shells at one k-point, so it takes only an insulator without moments, and this crystal isn't one."}, {"methods": ["diffusion Monte Carlo on cohesion, on r²SCAN in our DFT code"], "why": "Our set-up doesn't run it: As it's set up here, diffusion Monte Carlo takes only an insulator without moments, and this crystal isn't one."}], "notes_on_the_results": {"notes_on_several_methods": [{"methods": ["BLYP", "PBE", "PBEsol", "revPBE", "RPBE", "BEEF-vdW"], "note": "Its formation energy is from α-Mn (space group I-43m, taken as ferrimagnetic, unlike the real metal) and α-rhombohedral B (space group R-3m)."}, {"methods": ["optB86b-vdW", "optB88-vdW", "PBE+D3", "rev-vdW-DF2", "revPBE+D3", "rVV10", "vdW-DF2", "revTPSS"], "note": "Its formation energy is from antiferromagnetic γ-Mn (space group I4/mmm, not its usual form) and α-rhombohedral B (space group R-3m)."}, {"methods": ["LAK", "r²SCAN+D3", "r²SCAN+D4", "SCAN", "B3LYP", "HSE06", "HSEsol", "PBE0", "r²SCAN0", "r²SCANh"], "note": "Its formation energy is from antiferromagnetic δ-Mn (space group Im-3m, not its usual form) and α-rhombohedral B (space group R-3m)."}]}}